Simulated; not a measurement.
{"series": "A molecule breaks one of a surface atom's bonds (the etchant: HF; the proton's relay: H₂O; the surface: Si(100)-(2×1), with one NH₂ and one H on each dimer, and every NH₂ on the same side of the row; the site: 1; the atom's end groups: (NH₂); the atom's bonds to the solid: 3; the kind of bond: one to the solid)", "what_changes": "the bond", "about": "These values are gathered from the members' own records, and the series may have further members that aren't given here. A pair of members is compared in the methods that have both. The methods disagree on it if two put it in opposite orders, each by more than any stated margin, and it's otherwise too close to tell if one is within that margin. Signs are counted likewise. A percentage is null where the mean size is within the margin. Agreement between methods doesn't show that they're right.", "quantities": [{"quantity": "the largest rise on the whole way from the reactants to the products, any desorption included, in eV", "methods_and_checks": ["Plane-wave PAW DFT on slabs in VASP 6.6.1, with no zero-point terms. A learned potential proposed the structures, r²SCAN+rVV10 converged them, and any other method is a single point on those. Where 17 saddles from the same search were set against experiments, mostly for small molecules on silicon and metals, r²SCAN+rVV10's energy from the gas was off by 0.38 eV on average (70% of their mean size), and too low in 16. Against seven measured activation energies of eliminations from silanes, halodisilanes and germanes in the gas, r²SCAN+rVV10 with zero-point terms was off by 0.18 eV on average (8%), and missed our mark on the changes between like reactions (0.28 eV off, or about 100% of their mean size). On those molecules ωB97M-V (7%) and CCSD(T) (5%) met our marks. The highest step of one atom's removal didn't predict the measured activation energies of eight whole etches of Si and SiO₂, and missed our mark. Three of those, all by halogens or their atoms, had a stage for which no path to a stable product was found, and the other five were off by 0.8 eV on average (about 80%). These checks, and any counts of repeated searches, are from calculations in our DFT code, another code. The quickest 26 of 28 steps that were searched afresh in both codes had the same sort of outcome, though in one a search found only a part of the path. Their r²SCAN+rVV10 barriers and other energies differed by a mean 0.018 eV (under 2%), and by at most 0.05 eV but for two reaction energies (0.13 and 0.28 eV), whose searches probably found different products. The other 2 weren't compared. RPBE has no dispersion term, so can put a state that dispersion binds, as it does a large adsorbed molecule, far too high. The methods' agreement is therefore also counted without it. A value “on a cluster” is a hybrid's on the slab, corrected to the named method on a cluster that is cut from it, and so isn't independent of that hybrid's."], "members": [{"member": "to *Si (a back bond)", "r²SCAN+rVV10": 2.08, "HSE06-D3(BJ)": 2.35, "rev-vdW-DF2": 1.97, "RPBE": 2.28, "ωB97M-V on a cluster": 2.37}, {"member": "to *SiH (a dimer bond)", "note": "Its own record lists a doubt. It includes the relay's own desorption. A proton is held on the way by the surface's own N, so the surface helps this path as a base or a relay would. The relay gives its proton to the NH₂ on the reacting atom itself, which delivers it after the bond has parted, without the relay. The F first binds to a neighbouring Si, and moves over from there. ", "r²SCAN+rVV10": 0.5, "HSE06-D3(BJ)": 0.52, "rev-vdW-DF2": 0.49, "RPBE": 0.52}], "agreement": {"margin": 0.03, "all methods but RPBE and ωB97M-V on a cluster": {"on_each_member's_sign": {"agree": 2, "disagree": 0}, "on_each_pair's_order": {"agree": 1, "disagree": 0}}, "all methods": {"on_each_member's_sign": {"agree": 2, "disagree": 0}, "on_each_pair's_order": {"agree": 1, "disagree": 0}}, "HSE06-D3(BJ) against r²SCAN+rVV10": {"on_each_member's_sign": {"agree": 2, "disagree": 0}, "on_each_pair's_order": {"agree": 1, "disagree": 0}, "mean_difference": 0.145, "mean_absolute_difference_as_percent_of_the_mean_size": 11.2, "mean_absolute_difference_in_changes_between_members_as_percent_of_their_mean_size": 15.8}, "rev-vdW-DF2 against r²SCAN+rVV10": {"on_each_member's_sign": {"agree": 2, "disagree": 0}, "on_each_pair's_order": {"agree": 1, "disagree": 0}, "mean_difference": -0.06, "mean_absolute_difference_as_percent_of_the_mean_size": 4.7, "mean_absolute_difference_in_changes_between_members_as_percent_of_their_mean_size": 6.3}, "RPBE against r²SCAN+rVV10": {"on_each_member's_sign": {"agree": 2, "disagree": 0}, "on_each_pair's_order": {"agree": 1, "disagree": 0}, "mean_difference": 0.11, "mean_absolute_difference_as_percent_of_the_mean_size": 8.5, "mean_absolute_difference_in_changes_between_members_as_percent_of_their_mean_size": 11.4}}}, {"quantity": "the adsorption energy, in eV", "methods_and_checks": ["Plane-wave PAW DFT on slabs in VASP 6.6.1, with no zero-point terms. A learned potential proposed the structures, r²SCAN+rVV10 converged them, and any other method is a single point on those. Where 17 saddles from the same search were set against experiments, mostly for small molecules on silicon and metals, r²SCAN+rVV10's energy from the gas was off by 0.38 eV on average (70% of their mean size), and too low in 16. Against seven measured activation energies of eliminations from silanes, halodisilanes and germanes in the gas, r²SCAN+rVV10 with zero-point terms was off by 0.18 eV on average (8%), and missed our mark on the changes between like reactions (0.28 eV off, or about 100% of their mean size). On those molecules ωB97M-V (7%) and CCSD(T) (5%) met our marks. The highest step of one atom's removal didn't predict the measured activation energies of eight whole etches of Si and SiO₂, and missed our mark. Three of those, all by halogens or their atoms, had a stage for which no path to a stable product was found, and the other five were off by 0.8 eV on average (about 80%). These checks, and any counts of repeated searches, are from calculations in our DFT code, another code. The quickest 26 of 28 steps that were searched afresh in both codes had the same sort of outcome, though in one a search found only a part of the path. Their r²SCAN+rVV10 barriers and other energies differed by a mean 0.018 eV (under 2%), and by at most 0.05 eV but for two reaction energies (0.13 and 0.28 eV), whose searches probably found different products. The other 2 weren't compared. RPBE has no dispersion term, so can put a state that dispersion binds, as it does a large adsorbed molecule, far too high. The methods' agreement is therefore also counted without it. A value “on a cluster” is a hybrid's on the slab, corrected to the named method on a cluster that is cut from it, and so isn't independent of that hybrid's."], "members": [{"member": "to *Si (a back bond)", "r²SCAN+rVV10": -1.44, "HSE06-D3(BJ)": -1.33, "rev-vdW-DF2": -1.37, "RPBE": -0.59, "ωB97M-V on a cluster": -1.28}, {"member": "to *SiH (a dimer bond)", "note": "Its own record lists a doubt.", "r²SCAN+rVV10": -1.44, "HSE06-D3(BJ)": -1.33, "rev-vdW-DF2": -1.37, "RPBE": -0.6, "ωB97M-V on a cluster": -1.28}], "agreement": {"margin": 0.03, "all methods but RPBE and ωB97M-V on a cluster": {"on_each_member's_sign": {"agree": 2, "disagree": 0}, "on_each_pair's_order": {"agree": 0, "disagree": 0, "too_close_to_tell": 1}}, "all methods": {"on_each_member's_sign": {"agree": 2, "disagree": 0}, "on_each_pair's_order": {"agree": 0, "disagree": 0, "too_close_to_tell": 1}}, "HSE06-D3(BJ) against r²SCAN+rVV10": {"on_each_member's_sign": {"agree": 2, "disagree": 0}, "on_each_pair's_order": {"agree": 0, "disagree": 0, "too_close_to_tell": 1}, "mean_difference": 0.11, "mean_absolute_difference_as_percent_of_the_mean_size": 7.6, "mean_absolute_difference_in_changes_between_members_as_percent_of_their_mean_size": null}, "rev-vdW-DF2 against r²SCAN+rVV10": {"on_each_member's_sign": {"agree": 2, "disagree": 0}, "on_each_pair's_order": {"agree": 0, "disagree": 0, "too_close_to_tell": 1}, "mean_difference": 0.07, "mean_absolute_difference_as_percent_of_the_mean_size": 4.9, "mean_absolute_difference_in_changes_between_members_as_percent_of_their_mean_size": null}, "RPBE against r²SCAN+rVV10": {"on_each_member's_sign": {"agree": 2, "disagree": 0}, "on_each_pair's_order": {"agree": 0, "disagree": 0, "too_close_to_tell": 1}, "mean_difference": 0.845, "mean_absolute_difference_as_percent_of_the_mean_size": 58.7, "mean_absolute_difference_in_changes_between_members_as_percent_of_their_mean_size": null}, "ωB97M-V on a cluster against r²SCAN+rVV10": {"on_each_member's_sign": {"agree": 2, "disagree": 0}, "on_each_pair's_order": {"agree": 0, "disagree": 0, "too_close_to_tell": 1}, "mean_difference": 0.16, "mean_absolute_difference_as_percent_of_the_mean_size": 11.1, "mean_absolute_difference_in_changes_between_members_as_percent_of_their_mean_size": null}}}, {"quantity": "the reaction energy, in eV", "methods_and_checks": ["Plane-wave PAW DFT on slabs in VASP 6.6.1, with no zero-point terms. A learned potential proposed the structures, r²SCAN+rVV10 converged them, and any other method is a single point on those. Where 17 saddles from the same search were set against experiments, mostly for small molecules on silicon and metals, r²SCAN+rVV10's energy from the gas was off by 0.38 eV on average (70% of their mean size), and too low in 16. Against seven measured activation energies of eliminations from silanes, halodisilanes and germanes in the gas, r²SCAN+rVV10 with zero-point terms was off by 0.18 eV on average (8%), and missed our mark on the changes between like reactions (0.28 eV off, or about 100% of their mean size). On those molecules ωB97M-V (7%) and CCSD(T) (5%) met our marks. The highest step of one atom's removal didn't predict the measured activation energies of eight whole etches of Si and SiO₂, and missed our mark. Three of those, all by halogens or their atoms, had a stage for which no path to a stable product was found, and the other five were off by 0.8 eV on average (about 80%). These checks, and any counts of repeated searches, are from calculations in our DFT code, another code. The quickest 26 of 28 steps that were searched afresh in both codes had the same sort of outcome, though in one a search found only a part of the path. Their r²SCAN+rVV10 barriers and other energies differed by a mean 0.018 eV (under 2%), and by at most 0.05 eV but for two reaction energies (0.13 and 0.28 eV), whose searches probably found different products. The other 2 weren't compared. RPBE has no dispersion term, so can put a state that dispersion binds, as it does a large adsorbed molecule, far too high. The methods' agreement is therefore also counted without it. A value “on a cluster” is a hybrid's on the slab, corrected to the named method on a cluster that is cut from it, and so isn't independent of that hybrid's."], "members": [{"member": "to *Si (a back bond)", "note": "It's to the lowest product found, which is at another bond or site than the path. The path's own is -0.78 eV in r²SCAN+rVV10.", "r²SCAN+rVV10": -0.95, "HSE06-D3(BJ)": -0.7, "rev-vdW-DF2": -0.81, "RPBE": -0.33}, {"member": "to *SiH (a dimer bond)", "note": "Its own record lists a doubt. It's to the lowest product found. The path's own is -1.54 eV in r²SCAN+rVV10.", "r²SCAN+rVV10": -1.57, "HSE06-D3(BJ)": -1.38, "rev-vdW-DF2": -1.4, "RPBE": -0.84}], "agreement": {"margin": 0.03, "all methods but RPBE": {"on_each_member's_sign": {"agree": 2, "disagree": 0}, "on_each_pair's_order": {"agree": 1, "disagree": 0}}, "all methods": {"on_each_member's_sign": {"agree": 2, "disagree": 0}, "on_each_pair's_order": {"agree": 1, "disagree": 0}}, "HSE06-D3(BJ) against r²SCAN+rVV10": {"on_each_member's_sign": {"agree": 2, "disagree": 0}, "on_each_pair's_order": {"agree": 1, "disagree": 0}, "mean_difference": 0.22, "mean_absolute_difference_as_percent_of_the_mean_size": 17.5, "mean_absolute_difference_in_changes_between_members_as_percent_of_their_mean_size": 9.7}, "rev-vdW-DF2 against r²SCAN+rVV10": {"on_each_member's_sign": {"agree": 2, "disagree": 0}, "on_each_pair's_order": {"agree": 1, "disagree": 0}, "mean_difference": 0.155, "mean_absolute_difference_as_percent_of_the_mean_size": 12.3, "mean_absolute_difference_in_changes_between_members_as_percent_of_their_mean_size": 4.8}, "RPBE against r²SCAN+rVV10": {"on_each_member's_sign": {"agree": 2, "disagree": 0}, "on_each_pair's_order": {"agree": 1, "disagree": 0}, "mean_difference": 0.675, "mean_absolute_difference_as_percent_of_the_mean_size": 53.6, "mean_absolute_difference_in_changes_between_members_as_percent_of_their_mean_size": 17.7}}}]}